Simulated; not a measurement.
{"formula": "AgCd2InS4", "space_group": "I-42m", "property": "point defect", "of": {"defect": "Sn on In's site"}, "method": {"name": "HSE06 supercell at one k-point, with the atoms held where r²SCAN+rVV10 left them after a search in PBEsol, and corrected for its size", "program": "VASP 6.6.1, with our DFT code for the band gap and the permittivities, and pydefect 0.10.1 for the correction", "known_error": "Twenty donors' levels were 0.13 eV from measured ones on average, but the eight deeper than 0.1 eV were 0.3 off and the worst 1.2."}, "notes": ["Charges from +1 to −1 were calculated, in a supercell of 48 atoms whose images lie 10.9 Å apart. There, at one mean-value k-point, away from Γ, VASP relaxed eight defect structures with PBEsol, and then, with r²SCAN+rVV10, the best at each charge that the defect held. A relaxation stops, often at its first step in the second functional, once it is predicted to gain under 4 meV more in the first or 8 meV in the second, and that gain is counted. One that runs out of steps may have up to 50 meV left. The size correction (after Kumagai and Oba) uses a static permittivity of 9.1 to 9.3 by axis.", "Only the nearest neighbours are listed, so longer bonds may be left out.", "A shallow level's depth isn't the hybrid's own, since the model takes its mass and permittivity from the study in r²SCAN.", "The remaining notes are on the crystal's structure and ground state.", "r²SCAN+rVV10 puts Cu's and Ag's filled d levels too high, so such a compound's gap is typically 0.6 to 1.1 eV too narrow, and can close."], "structure": {"cell": {"a": 5.864, "c": 11.463}, "sites": [["Ag", "2a", 0, 0, 0], ["Cd", "4d", 0, 0.5, 0.25], ["In", "2b", 0, 0, 0.5], ["S", "8i", 0.2444, 0.2444, 0.377]], "relaxed_in": "r²SCAN+rVV10", "starting_structure": "a calculated one from the Alexandria database"}, "values": {"host_band_gap_eV": 1.76, "stable_charges": [1, 0], "further_charges_may_be_stable": true, "transition_levels": [{"charges": "+1/0", "above_valence_band_eV": 1.74, "below_conduction_band_eV": 0.03, "kind": "shallow donor"}]}, "ground_state": {"method": "r²SCAN+rVV10", "program": "our DFT code", "energy_above_hull_meV_per_atom": 5, "magnetic_order": "none"}, "notes_on_the_results": {"notes": ["VASP then ran HSE06 on four of the defect's structures and on the perfect cell, with the atoms held. Those are the states that were stable in r²SCAN or might become so, and the hybrid hasn't tested any other charge. The valence-band top is the perfect cell's highest level, moved by r²SCAN's step from its k-point to the true top, and the gap of 1.8 eV is HSE06's by our DFT code.", "As the Fermi level rises through the gap, the defect's charge goes from +1 to 0. (+1/0) is shallow: no deeper state of its electron was found, and a hydrogen-like model with a calculated band mass of 0.16 free-electron masses binds it by roughly 0.025 eV. No negative state was found to be stable in the gap (but no starting structure put a second electron into the first one's distortion).", "Counting from the valence-band top, the study from r²SCAN+rVV10's energies, in the same gap, has (+1/0) at 1.62 eV. That study's energy at a charge of 0 isn't plain r²SCAN's, whose self-interaction tends to spread a carrier. The trapped electron's energy is taken from its orbital, as calculated in the same structure without that carrier. Not all of that study's levels are settled.", "At a charge of +1, it has 4 S at 2.41 Å, where In had 4 S at 2.47 Å."]}, "run_times": {"this_property": ["Our DFT code, r²SCAN single point, 2 runs (8 atoms): 9 s (75 k-points) and 10 s (200 k-points) on 4 vCPUs (AMD EPYC).", "Our DFT code, r²SCAN single point with band energies, 3 runs (8 atoms): from 7 s (75 k-points, bands at 3 k-points) to 15 s (75 k-points, bands at 49 k-points) on 4 vCPUs (AMD EPYC), summing to 32 s.", "Our DFT code, HSE06 single point (8 atoms, 75 k-points): 25 s on 16 vCPUs (AMD EPYC).", "Our DFT code, r²SCAN DFPT Γ-point phonons, permittivity and Born charges with their ground state (8 atoms, 147 k-points, 8×8×8 k-mesh for the density and further k-points of its own for the field's response): 71 s on 16 vCPUs (AMD EPYC).", "pydefect, finite-size charge corrections, 14 runs: 2 to 3 s each on 4 vCPUs, summing to 36 s.", "Its runs, timed or not, include those on the perfect crystal, and the semilocal search for the defect's structures."]}}